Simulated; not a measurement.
{"formula": "Ca2Ir3InGa4", "space_group": "P-4m2", "property": "Bader charges", "method": {"name": "r²SCAN, with Bader's analysis of the density", "program": "our DFT code", "known_error": "In our tests on over 100 crystals, our DFT code's and VASP's mean charges of an element differed by 0.01 e in the median, and by about 0.3 e at most, in perchlorates, where our DFT code's match a calculation with all the electrons."}, "notes": ["Sites are numbered by element in the order of the structure's list, and are given only where an element's atoms differ by 0.05 e or more.", "A Bader charge is not an oxidation state: in a salt it's usually smaller, and in an alloy it also counts how the atoms share the space.", "Our own script averages the atoms' charges, and gives any maximum of the density on a bond between two like atoms of a non-metal or metalloid to those atoms.", "Electrons between the atoms, as in an electride, count as an atom's unless the density has a maximum there.", "The values leave out spin–orbit coupling."], "values": {"mean_charges_e": {"Ca": 1.43, "Ir": -1.43, "In": 0.29, "Ga": 0.28}, "charges_of_unlike_sites_e": {"Ir1": -1.23, "Ir2": -1.53, "Ga1": 0.52, "Ga2": 0.52, "Ga3": 0.05}, "mean_basin_volumes_Å3": {"Ca": 13.5, "Ir": 26.6, "In": 19.7, "Ga": 15.8}}, "structure": {"cell": {"a": 4.131, "c": 11.108}, "sites": [["Ca", "2g", 0, 0.5, 0.2653], ["Ir", "1a", 0, 0, 0], ["Ir", "2g", 0, 0.5, 0.6287], ["In", "1b", 0.5, 0.5, 0], ["Ga", "1c", 0.5, 0.5, 0.5], ["Ga", "1d", 0, 0, 0.5], ["Ga", "2g", 0, 0.5, 0.8498]], "relaxed_in": "r²SCAN", "starting_structure": "a calculated one from the Alexandria database"}, "ground_state": {"method": "r²SCAN", "program": "our DFT code", "energy_above_hull_meV_per_atom": 74, "magnetic_order": "none"}, "run_times": {"this_property": ["Our DFT code, r²SCAN single point with Bader charges (10 atoms, 432 k-points): 40 s on 4 vCPUs (AMD EPYC)."]}}